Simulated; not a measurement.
{"formula": "Mg3Pd2As2", "space_group": "Pbcm", "property": "electric field gradients and quadrupole couplings", "method": {"name": "r²SCAN", "program": "dft", "known_error": "In our tests on 74 crystals, 83 quadrupole couplings of various elements lay typically 10% from the measured ones, and within 25% four times in five, though small ones can be far off."}, "notes": ["The gradients are for atoms at rest. Vzz is the tensor's principal value of largest size. A coupling is the size of eQVzz/h, for the isotope's tabulated quadrupole moment Q (Stone, IAEA, INDC(NDS)-0833, 2021). A site's number counts its element's sites in the structure's order."], "caution": "Some of these results are doubtful; see the notes after them.", "values": {"sites": {"Mg1": {"Vzz_1e21_V_per_m2": 0.96, "asymmetry": 0.49, "isotope": "25Mg", "quadrupole_coupling_size_MHz": 4.61, "highest_NQR_line_MHz": 1.33}, "Mg2": {"Vzz_1e21_V_per_m2": 0.49, "asymmetry": 0.88, "isotope": "25Mg", "quadrupole_coupling_size_MHz": 2.37, "highest_NQR_line_MHz": 0.639}, "Pd": {"Vzz_1e21_V_per_m2": null}, "As1": {"Vzz_1e21_V_per_m2": 4.07, "asymmetry": 0.33, "Vzz_axis": "at 70° to its shortest bond (to Pd)", "isotope": "75As", "quadrupole_coupling_size_MHz": 30.6, "highest_NQR_line_MHz": 15.6}, "As2": {"Vzz_1e21_V_per_m2": -10.2, "asymmetry": 0.23, "Vzz_axis": "at 88° to its shortest bond (to Pd)", "isotope": "75As", "quadrupole_coupling_size_MHz": 76.4, "highest_NQR_line_MHz": 38.6}}}, "structure": {"cell": {"a": 5.32, "b": 7.112, "c": 12.987}, "sites": [["Mg", "4d", 0.1322, 0.2146, 0.25], ["Mg", "8e", 0.3731, 0.5806, 0.1074], ["Pd", "8e", 0.097, 0.5847, 0.592], ["As", "4c", 0.2522, 0.25, 0], ["As", "4d", 0.3687, 0.866, 0.25]], "relaxed_in": "r²SCAN", "starting_structure": "a calculated one from the Alexandria database"}, "ground_state": {"method": "r²SCAN", "program": "dft", "energy_above_hull_meV_per_atom": 69, "magnetic_order": "none"}, "notes_on_the_results": {"notes": ["In 10²¹ V/m², Vzz comes out as +11.2 (asymmetry 0.45) at Pd. That isn't given as a value, since it's what is left of large parts that cancel, on which our codes have disagreed.", "By Löwdin's projections, As1's p orbital along the axis of Vzz holds 1.45 electrons, and the two across it 1.48 each on average; As2's p orbital along the axis of Vzz holds 1.67 electrons, and the two across it 1.50 each on average. These counts move charge from anions to cations, so they compare only between sites with like neighbours, and to about 0.03 electron. In our tests an imbalance of under 0.2 electron followed the gradient poorly.", "At Mg1 and Mg2, a coarser mesh of k-points may change the gradient by up to a quarter, or by 0.04 × 10²¹ V/m² where it is small.", "Where the asymmetry is near 1, Vzz's sign and axis say little."]}, "run_times": {"this_property": ["r²SCAN single point with electric field gradients, 2 runs (28 atoms): 21 s (120 k-points) and 41 s (210 k-points) on 16 vCPUs (Intel Xeon).", "r²SCAN single point (28 atoms, 192 k-points): 61 s on 16 vCPUs (Intel Xeon).", "Together these used 33 vCPU-minutes."]}}